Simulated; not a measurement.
{"formula": "Sr2CaMoO6", "space_group": "P2_1/c", "property": "Bader charges", "method": {"name": "r²SCAN, with Bader's analysis of the density", "program": "our DFT code", "known_error": "In our tests on over 100 crystals, our DFT code's and VASP's mean charges of an element differed by 0.01 e in the median, and by about 0.3 e at most, in perchlorates, where our DFT code's match a calculation with all the electrons."}, "notes": ["A Bader charge is not an oxidation state: in a salt it's usually smaller, and in an alloy it also counts how the atoms share the space.", "Our own script averages the atoms' charges, and gives any maximum of the density on a bond between two like atoms of a non-metal or metalloid to those atoms.", "The remaining notes are on the crystal's structure and ground state.", "The gap in r²SCAN is typically 20 to 30% too narrow, by our tests."], "structure": {"cell": {"a": 5.749, "b": 5.87, "c": 9.979, "beta": 124.97}, "sites": [["Sr", "4e", 0.2582, 0.044, 0.7486], ["Ca", "2a", 0, 0, 0], ["Mo", "2d", 0.5, 0, 0.5], ["O", "4e", 0.1911, 0.0268, 0.2733], ["O", "4e", 0.2713, 0.6868, 0.04], ["O", "4e", 0.3645, 0.232, 0.0474]], "relaxed_in": "r²SCAN", "starting_structure": "a measured one from the Crystallography Open Database"}, "values": {"mean_charges_e": {"Sr": 1.63, "Ca": 1.57, "Mo": 2.89, "O": -1.29}, "mean_basin_volumes_Å3": {"Sr": 16.5, "Ca": 11.1, "Mo": 8.3, "O": 14.3}}, "ground_state": {"method": "r²SCAN", "program": "our DFT code", "energy_above_hull_meV_per_atom": 0, "magnetic_order": "none"}, "run_times": {"this_property": ["Our DFT code, r²SCAN single point with Bader charges (20 atoms, 150 k-points): 8 s on 16 vCPUs (AMD EPYC)."]}}